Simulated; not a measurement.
{"material": "monolayer PdS₂ on PdTe₂", "family": "contacts to monolayer semiconductors", "design": {"channel": "PdS2", "contact": "PdTe2", "face": null}, "system": "monolayer PdS₂ on PdTe₂", "channel": "PdS₂", "contact": "PdTe₂", "contact_structure": "1T", "contact_face": "(0001)", "method": "One unstrained sheet on a slab of the contact, relaxed in r²SCAN+rVV10 by our DFT code, with 0.1 eV of Gaussian smearing, from a structure that the learned potential PET-MAD had chosen and relaxed. The free sheet's HSE06 band edges, with spin–orbit shifts from r²SCAN in VASP, are placed by the electrostatic potential at the sheet's innermost atoms. The values are the cells' weighted mean.", "check_against_measurements": {"summary": "Against published spectra of 18 monolayers on clean conductors (such as those of Bruix et al.), hole barriers were 0.20 eV off (root mean square, and 0.64 at worst), and the change from one channel to another 0.13 eV off, while three monolayer transistors' electron barriers (Xing et al. and Liu et al.) were 0.16 to 0.63 eV under the calculated ones. The change from one contact to another is much less sure: in those spectra it was 0.23 eV off, no better than predicting no change (0.20), and in devices, mostly of thicker flakes that were calculated as one sheet, it was 0.34 eV off against 0.42, a gain that rests on one laboratory's series, with only 5 of 14 large calculated changes measured at half their size or more. One more measured contact gave no result, as its relaxation didn't settle. A later comparison, with one spectrum each of MoSSe, WSSe, PtTe₂, phosphorene, arsenene and PbI₂ (such as that of Sakano et al.), was worse: their hole barriers were 0.38 eV off (0.73 for phosphorene), and a change of channel 0.41 eV, against 0.73 for predicting none. Beyond those, only the dichalcogenides of Mo and W, PtSe₂, InSe and GaSe were compared. The other properties, the metallic compounds and most of the other contacts weren't.", "properties": {"electron barrier": {"bar": "missed, with an error of 0.23 eV in a change of contact in spectra, against 0.20 for predicting no change, though it met the bar in devices and, over all the spectra, for a change of channel", "least_change_taken_as_resolved": "0.45 eV"}, "hole barrier": {"bar": "missed, with an error of 0.23 eV in a change of contact in spectra, against 0.20 for predicting no change, though it met the bar in devices and, over all the spectra, for a change of channel", "least_change_taken_as_resolved": "0.45 eV"}}, "failed": {"a barrier's change between two contacts, against spectra": "an error in a change of 0.23 eV, against a bar of 0.40 and 0.20 for predicting no change, though it beat that against devices"}}, "limits": "This is an ideal, clean and static contact to an undoped sheet, unlike a metal that is evaporated straight onto one. The free sheet's edges are moved rigidly, which leaves out the contact's screening of the gap and the mixing of their states. Barriers read from transistors can be far lower. Only pure Fe, Co and Ni have spin, and no charge density wave is looked for. The sheet can shift one thin slab's work function by up to about 0.3 eV.", "definitions": "The electron barrier is the sheet's conduction edge less the Fermi level, and the hole barrier the Fermi level less its valence edge. The spacing is between the two facing planes of atoms. The work of separation parts the two without letting either relax.", "free_sheet": {"structure": "pentagonal", "lattice_A": [5.407, 5.526], "ionisation_energy_eV": 6.224, "electron_affinity_eV": 3.987}, "values": {"electron_barrier_eV": 0.707, "hole_barrier_eV": 1.53, "work_function_of_slab_underside_eV": 4.801, "vacuum_level_change_on_adding_sheet_eV": -0.069, "rigid_work_of_separation_J_per_m2": 0.307, "spacing_between_outer_planes_A": 3.118}, "cells": [{"contact_thickness": "2 layers", "contact_strains": [0.0129, -0.0309], "area_A2": 209.16, "weight": 1, "values": {"electron_barrier_eV": 0.707, "hole_barrier_eV": 1.53, "work_function_of_slab_underside_eV": 4.801, "vacuum_level_change_on_adding_sheet_eV": -0.069, "rigid_work_of_separation_J_per_m2": 0.307, "spacing_between_outer_planes_A": 3.118}, "largest_force_eV_per_A": 0.011, "structure_from_learned_potential": {"cell_A": [[5.407, 11.052, 0.0], [-16.221, 5.526, 0.0], [0.0, 0.0, 26.737]], "symbols": ["S", "S", "Pd", "Pd", "S", "S", "S", "S", "Pd", "Pd", "S", "S", "S", "S", "Pd", "Pd", "S", "S", "S", "S", "Pd", "Pd", "S", "S", "S", "S", "Pd", "Pd", "S", "S", "S", "S", "Pd", "Pd", "S", "S", "S", "S", "Pd", "Pd", "S", "S", "Te", "Te", "Te", "Te", "Te", "Te", "Te", "Te", "Te", "Te", "Te", "Te", "Te", "Te", "Te", "Pd", "Pd", "Pd", "Pd", "Pd", "Pd", "Pd", "Pd", "Pd", "Pd", "Pd", "Pd", "Pd", "Pd", "Pd", "Te", "Te", "Te", "Te", "Te", "Te", "Te", "Te", "Te", "Te", "Te", "Te", "Te", "Te", "Te", "Te", "Te", "Te", "Te", "Te", "Te", "Te", "Te", "Te", "Te", "Te", "Te", "Te", "Te", "Te", "Pd", "Pd", "Pd", "Pd", "Pd", "Pd", "Pd", "Pd", "Pd", "Pd", "Pd", "Pd", "Pd", "Pd", "Pd", "Te", "Te", "Te", "Te", "Te", "Te", "Te", "Te", "Te", "Te", "Te", "Te", "Te", "Te", "Te"], "positions_A": [[-14.926, 18.085, 19.682], [-13.33, 20.855, 19.562], [-12.793, 18.675, 18.954], [-10.103, 21.43, 18.862], [-12.254, 22.047, 18.229], [-10.654, 19.256, 18.271], [-14.94, 23.604, 19.53], [-13.337, 26.344, 19.596], [-12.787, 24.21, 18.886], [-10.071, 26.975, 19.016], [-12.211, 27.592, 18.37], [-10.62, 24.838, 18.33], [-9.55, 18.085, 19.597], [-7.956, 20.826, 19.542], [-7.392, 18.666, 18.936], [-4.693, 21.426, 18.922], [-6.842, 22.044, 18.272], [-5.229, 19.252, 18.295], [-9.545, 23.567, 19.574], [-7.932, 26.34, 19.67], [-7.395, 24.195, 18.948], [-4.695, 26.964, 18.997], [-6.853, 27.551, 18.362], [-5.239, 24.81, 18.351], [-4.087, 12.527, 19.717], [-2.488, 15.331, 19.623], [-1.961, 13.16, 18.991], [0.735, 15.917, 18.896], [-1.422, 16.515, 18.278], [0.204, 13.731, 18.344], [-4.112, 18.082, 19.613], [-2.55, 20.816, 19.608], [-1.971, 18.682, 18.906], [0.733, 21.452, 18.985], [-1.427, 22.088, 18.41], [0.173, 19.32, 18.272], [-4.167, 23.572, 19.636], [-2.565, 26.362, 19.737], [-2.001, 24.208, 19.083], [0.74, 26.966, 19.042], [-1.431, 27.53, 18.44], [0.165, 24.806, 18.509], [-0.114, 0.082, 15.21], [1.681, 3.766, 15.198], [-2.314, 3.361, 15.238], [-6.323, 3.003, 15.181], [3.459, 7.454, 15.214], [-0.535, 7.017, 15.184], [-4.485, 6.641, 15.185], [-8.46, 6.333, 15.17], [-12.386, 6.006, 15.145], [1.283, 10.742, 15.271], [-2.733, 10.33, 15.198], [-6.639, 9.954, 15.146], [-10.585, 9.666, 15.147], [-4.844, 13.69, 15.15], [-8.765, 13.325, 15.215], [-0.22, 2.398, 13.827], [1.582, 6.084, 13.816], [-2.399, 5.66, 13.796], [-6.386, 5.306, 13.786], [3.375, 9.778, 13.853], [-0.599, 9.37, 13.854], [-4.57, 8.959, 13.77], [-8.538, 8.633, 13.754], [-12.478, 8.309, 13.765], [-4.21, 1.998, 13.85], [-2.772, 12.66, 13.794], [-6.723, 12.305, 13.789], [-10.68, 11.996, 13.811], [-10.332, 4.958, 13.767], [-8.868, 15.653, 13.812], [-2.12, 1.04, 12.475], [-0.294, 4.709, 12.437], [-4.294, 4.301, 12.442], [-8.258, 3.928, 12.416], [1.494, 8.421, 12.472], [-2.456, 7.994, 12.438], [-6.462, 7.617, 12.391], [-10.42, 7.276, 12.386], [-14.376, 6.922, 12.436], [-0.667, 11.677, 12.458], [-4.647, 11.29, 12.418], [-8.624, 10.976, 12.413], [-12.562, 10.647, 12.423], [-6.813, 14.628, 12.42], [-10.776, 14.321, 12.451], [0.0, 0.0, 9.778], [1.802, 3.684, 9.778], [-2.163, 3.316, 9.778], [-6.128, 2.947, 9.778], [3.605, 7.368, 9.778], [-0.36, 7.0, 9.778], [-4.326, 6.631, 9.778], [-8.291, 6.263, 9.778], [-12.256, 5.894, 9.778], [1.442, 10.684, 9.778], [-2.523, 10.315, 9.778], [-6.488, 9.947, 9.778], [-10.454, 9.578, 9.778], [-4.686, 13.631, 9.778], [-8.651, 13.263, 9.778], [-0.12, 2.333, 8.403], [1.682, 6.017, 8.403], [-2.283, 5.649, 8.403], [-6.248, 5.28, 8.403], [3.484, 9.701, 8.403], [-0.481, 9.333, 8.403], [-4.446, 8.964, 8.403], [-8.411, 8.596, 8.403], [-12.376, 8.228, 8.403], [-4.085, 1.965, 8.403], [-2.643, 12.649, 8.403], [-6.608, 12.28, 8.403], [-10.574, 11.912, 8.403], [-10.213, 4.912, 8.403], [-8.771, 15.596, 8.403], [-2.043, 0.982, 7.0], [-0.24, 4.666, 7.0], [-4.205, 4.298, 7.0], [-8.171, 3.93, 7.0], [1.562, 8.35, 7.0], [-2.403, 7.982, 7.0], [-6.368, 7.614, 7.0], [-10.333, 7.245, 7.0], [-14.298, 6.877, 7.0], [-0.601, 11.666, 7.0], [-4.566, 11.298, 7.0], [-8.531, 10.929, 7.0], [-12.496, 10.561, 7.0], [-6.729, 14.613, 7.0], [-10.694, 14.245, 7.0]]}, "structure_after_dft": {"cell_A": [[5.407, 11.052, 0.0], [-16.221, 5.526, 0.0], [0.0, 0.0, 26.737]], "symbols": ["S", "S", "Pd", "Pd", "S", "S", "S", "S", "Pd", "Pd", "S", "S", "S", "S", "Pd", "Pd", "S", "S", "S", "S", "Pd", "Pd", "S", "S", "S", "S", "Pd", "Pd", "S", "S", "S", "S", "Pd", "Pd", "S", "S", "S", "S", "Pd", "Pd", "S", "S", "Te", "Te", "Te", "Te", "Te", "Te", "Te", "Te", "Te", "Te", "Te", "Te", "Te", "Te", "Te", "Pd", "Pd", "Pd", "Pd", "Pd", "Pd", "Pd", "Pd", "Pd", "Pd", "Pd", "Pd", "Pd", "Pd", "Pd", "Te", "Te", "Te", "Te", "Te", "Te", "Te", "Te", "Te", "Te", "Te", "Te", "Te", "Te", "Te", "Te", "Te", "Te", "Te", "Te", "Te", "Te", "Te", "Te", "Te", "Te", "Te", "Te", "Te", "Te", "Pd", "Pd", "Pd", "Pd", "Pd", "Pd", "Pd", "Pd", "Pd", "Pd", "Pd", "Pd", "Pd", "Pd", "Pd", "Te", "Te", "Te", "Te", "Te", "Te", "Te", "Te", "Te", "Te", "Te", "Te", "Te", "Te", "Te"], "positions_A": [[-14.906, 18.079, 19.602], [-13.321, 20.854, 19.444], [-12.792, 18.675, 18.84], [-10.096, 21.431, 18.721], [-12.25, 22.048, 18.078], [-10.65, 19.245, 18.156], [-14.921, 23.608, 19.422], [-13.323, 26.333, 19.492], [-12.781, 24.213, 18.747], [-10.057, 26.983, 18.905], [-12.201, 27.612, 18.274], [-10.616, 24.854, 18.189], [-9.564, 18.094, 19.536], [-7.97, 20.829, 19.456], [-7.399, 18.664, 18.899], [-4.684, 21.424, 18.86], [-6.828, 22.035, 18.177], [-5.231, 19.242, 18.26], [-9.548, 23.564, 19.439], [-7.936, 26.324, 19.582], [-7.398, 24.193, 18.832], [-4.688, 26.966, 18.94], [-6.844, 27.545, 18.265], [-5.224, 24.815, 18.284], [-4.065, 12.511, 19.693], [-2.471, 15.329, 19.599], [-1.957, 13.165, 18.939], [0.744, 15.924, 18.802], [-1.424, 16.52, 18.224], [0.2, 13.738, 18.265], [-4.097, 18.087, 19.599], [-2.552, 20.815, 19.566], [-1.972, 18.689, 18.852], [0.743, 21.459, 18.914], [-1.422, 22.11, 18.378], [0.161, 19.338, 18.182], [-4.179, 23.562, 19.598], [-2.588, 26.361, 19.749], [-2.007, 24.218, 19.088], [0.752, 26.972, 19.054], [-1.422, 27.523, 18.448], [0.156, 24.821, 18.522], [-0.077, 0.06, 15.162], [1.706, 3.753, 15.158], [-2.307, 3.331, 15.201], [-6.328, 2.991, 15.13], [3.456, 7.458, 15.182], [-0.524, 7.004, 15.127], [-4.46, 6.613, 15.153], [-8.465, 6.311, 15.126], [-12.378, 5.984, 15.098], [1.291, 10.739, 15.225], [-2.737, 10.31, 15.151], [-6.626, 9.932, 15.104], [-10.564, 9.656, 15.11], [-4.824, 13.661, 15.097], [-8.731, 13.3, 15.171], [-0.207, 2.378, 13.783], [1.591, 6.069, 13.762], [-2.39, 5.637, 13.748], [-6.377, 5.298, 13.739], [3.383, 9.77, 13.8], [-0.594, 9.36, 13.796], [-4.562, 8.938, 13.722], [-8.527, 8.618, 13.704], [-12.467, 8.292, 13.716], [-4.204, 1.99, 13.794], [-2.764, 12.644, 13.725], [-6.708, 12.283, 13.727], [-10.674, 11.983, 13.77], [-10.326, 4.938, 13.708], [-8.852, 15.628, 13.748], [-2.115, 1.031, 12.437], [-0.294, 4.689, 12.402], [-4.295, 4.293, 12.399], [-8.251, 3.919, 12.371], [1.498, 8.407, 12.429], [-2.458, 7.972, 12.399], [-6.457, 7.604, 12.355], [-10.417, 7.263, 12.348], [-14.369, 6.91, 12.396], [-0.663, 11.662, 12.411], [-4.644, 11.265, 12.369], [-8.625, 10.96, 12.377], [-12.557, 10.63, 12.388], [-6.804, 14.608, 12.371], [-10.775, 14.302, 12.414], [0.0, 0.0, 9.884], [1.802, 3.684, 9.884], [-2.163, 3.316, 9.884], [-6.128, 2.947, 9.884], [3.605, 7.368, 9.884], [-0.36, 7.0, 9.884], [-4.326, 6.631, 9.884], [-8.291, 6.263, 9.884], [-12.256, 5.894, 9.884], [1.442, 10.684, 9.884], [-2.523, 10.315, 9.884], [-6.488, 9.947, 9.884], [-10.454, 9.578, 9.884], [-4.686, 13.631, 9.884], [-8.651, 13.263, 9.884], [-0.12, 2.333, 8.523], [1.682, 6.017, 8.523], [-2.283, 5.649, 8.523], [-6.248, 5.28, 8.523], [3.484, 9.701, 8.523], [-0.481, 9.333, 8.523], [-4.446, 8.964, 8.523], [-8.411, 8.596, 8.523], [-12.376, 8.228, 8.523], [-4.085, 1.965, 8.523], [-2.643, 12.649, 8.523], [-6.608, 12.28, 8.523], [-10.574, 11.912, 8.523], [-10.213, 4.912, 8.523], [-8.771, 15.596, 8.523], [-2.043, 0.982, 7.122], [-0.24, 4.666, 7.122], [-4.205, 4.298, 7.122], [-8.171, 3.93, 7.122], [1.562, 8.35, 7.122], [-2.403, 7.982, 7.122], [-6.368, 7.614, 7.122], [-10.333, 7.245, 7.122], [-14.298, 6.877, 7.122], [-0.601, 11.666, 7.122], [-4.566, 11.298, 7.122], [-8.531, 10.929, 7.122], [-12.496, 10.561, 7.122], [-6.729, 14.613, 7.122], [-10.694, 14.245, 7.122]]}}], "notes_on_the_results": {"notes": ["the contact's top layer has distorted, by up to 0.09 Å, as in a charge density wave that fits this cell or by the sheet's pull, while the slab's bottom was held flat, so the barriers and the step in the vacuum level include any change that this makes in the contact"]}, "run_times": ["starting structure from the learned potential PET-MAD (132 atoms): 67 s on 16 vCPUs (AMD EPYC).", "r²SCAN+rVV10 relaxation in our DFT code (132 atoms): 889 s on 60 vCPUs (AMD EPYC).", "r²SCAN+rVV10 single point in our DFT code (132 atoms): 209 s on 60 vCPUs (AMD EPYC).", "r²SCAN+rVV10 single points on the whole and its two parts in our DFT code (132 atoms): 458 s on 60 vCPUs (AMD EPYC)."]}